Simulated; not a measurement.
{"formula": "Ba3ZnNb2O9", "space_group": "P-3m1", "property": "large polarons", "method": {"name": "r²SCAN, by Fröhlich's model and Feynman's solution of it, from the band masses, the Born charges and the vibrations at Γ", "program": "dft", "known_error": "In our tests on six simple semiconductors and halides, the electrons' coupling lay within 20% of the value that follows from measurements in five (listed by Devreese, arXiv:cond-mat/0004497) and was half of it in CuCl (whose measured phonon we took from memory), and holes, edges of d or f bands and compounds of Pb, Bi or Po weren't tested."}, "notes": ["Masses are in electron masses, at the polar phonons' energy from each band edge, and α is the Fröhlich coupling. The model leaves out short-range forces, which can trap a carrier whatever its α.", "The remaining notes are on the crystal's structure and ground state.", "In a wide-gap oxide of Ti, V, Nb, Ta, Mo or W, the gap in r²SCAN is typically 0 to 15% below the measured edge of absorption, by our tests."], "values": {"electron_frohlich_coupling": 2.84, "electron_polaron_binding_meV": 204, "electron_polaron_mass_m_e": 2.3, "hole_frohlich_coupling": 3.68, "hole_polaron_binding_meV": 268, "hole_polaron_mass_m_e": null, "mean_longitudinal_polar_phonon_meV": 69}, "structure": {"cell": {"a": 5.789, "c": 7.11}, "sites": [["Ba", "1a", 0, 0, 0], ["Ba", "2d", "1/3", "2/3", 0.3352], ["Zn", "1b", 0, 0, 0.5], ["Nb", "2d", "1/3", "2/3", 0.8227], ["O", "3e", 0.5, 0, 0], ["O", "6i", 0.1722, 0.8278, 0.6757]], "relaxed_in": "r²SCAN", "starting_structure": "a calculated one from the Materials Project"}, "ground_state": {"method": "r²SCAN", "program": "dft", "energy_above_hull_meV_per_atom": 0, "magnetic_order": "none"}, "notes_on_the_results": {"notes": ["ε∞ is 4.72 and ε₀ is 52.1, and 1/ε∞ − 1/ε₀, as a mean over directions, is 0.192. The longitudinal polar modes that screen most lie between 52 and 88 meV.", "Electrons, at Γ: the conductivity mass is 1.2, and α uses ⟨√m⟩² = 1.1. Summed over the polar modes, α is 2.84, and with a mean phonon of 69 meV the length √(ħ/2mω) is 7.1 Å. The polaron is bound by 204 meV, and its mass is 2.3.", "Holes, at A: the conductivity mass is 1.8, and α uses ⟨√m⟩² = 1.8, over 3 bands. Summed over the polar modes, α is 3.68, and with a mean phonon of 69 meV the length √(ħ/2mω) is 5.5 Å. The polaron is bound by 268 meV, and its mass is 4.1. The bands' mixing, which is left out, would make the polaron heavier. By direction and band, the masses run from about 0.68 to 17 or more, so one mass stands for them only roughly. So heavy a carrier, with so short a length, may really be a small polaron, which this model doesn't describe. Many carriers would lie further from the edge than the band was followed, so the conductivity mass and the polaron's mass are rough. The band is no ellipsoid, and by a rough estimate its warping could change the polaron's mass by over a fifth. So the polaron's mass counts as no value.", "Each band within 0.12 eV of an edge is calculated out to 0.4 Å⁻¹ from it, and interpolated smoothly between the calculated directions. The conductivity mass is from the carriers' mean squared speed in those bands, by Boltzmann's weights. Their kT is set to two fifths of the phonons' energy, so that a parabolic band's current would be carried at that energy.", "For the coupling and the range of masses, a band is taken as a parabola in each direction, which understates α and the polaron's mass where it flattens further out. Where it doesn't reach the phonons' energy, the parabola is fitted where it comes nearest to that, and is rough. In the coupling, a split-off band counts by its Boltzmann factor at 300 K, or is left out if it's over 0.04 eV away and flat in some direction. A polaron's mass is the conductivity mass times the factor that Feynman's whole solution gives for the ellipsoid that best fits its band."]}, "run_times": {"this_property": ["r²SCAN DFPT Γ-point phonons, permittivity and Born charges with their ground state (15 atoms, 4×4×4 k-mesh, 4×4×4 k-mesh for the density and further k-points of its own for the field's response): 24 s on 16 vCPUs (AMD EPYC).", "r²SCAN single point with band energies, 2 runs (15 atoms, 4×4×4 k-mesh, bands at 56 k-points): 15 to 16 s each on 4 vCPUs (AMD EPYC).", "Together these used 8.5 vCPU-minutes."]}}